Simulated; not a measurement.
{"formula": "Ca2Al2O5", "space_group": "Fmmm", "property": "lattice thermal conductivity", "of": {"temperature_K": 300}, "method": {"name": "the phonons' Boltzmann equation with three-phonon, four-phonon and isotope scattering, and wave-like tunnelling between branches, on forces from r²SCAN", "program": "The DFT code, phono3py 4.13 and FourPhonon 1.3, with our own scripts for the force constants", "known_error": "In our test of r²SCAN near 300 K on 44 crystals that are bonded in three dimensions, it lay typically 13% above single crystals' measured values and 50% above polycrystals', and one in ten was off by a factor of 2."}, "notes": ["The crystal is taken as perfectly ordered, and any mixing of its elements on one kind of site, as in a solid solution, would usually lower the conductivity, and greatly if their masses differ widely.", "The conductivity is a mean over directions, for the perfect lattice as it is at 0 K, whether or not that survives to this temperature.", "The force constants were fitted to the forces in 78 randomly displaced supercells, with Born charges found by perturbation theory with r²SCAN.", "The strongest bonds set the cubic forces' share, which says little of a loosely held atom.", "The carriers' medians are weighted by the heat that each mode carries, and that of the free path needn't be the product of the other two. These medians follow whichever modes still carry the heat, so more scattering can raise them.", "Branches are counted from the lowest at each wavevector.", "The phonons' mesh has 420 wavevectors, and a listed mode's share of the heat is that of all its equivalent wavevectors together. The modes nearest Γ also stand for the longer waves that the mesh misses, so their shares, and those of the lowest frequencies, depend on the mesh.", "Tunnelling between branches is in the conductivity, and is left out of the shares of the heat and of the medians.", "The grains' walls are taken to scatter every phonon. The values by axis within one grain have the bulk crystal's tunnelling.", "An element's sites are numbered in the order in which the structure lists them.", "Wavevectors q are in the reciprocal axes of the conventional cell.", "The remaining notes are on the crystal's structure and ground state.", "The crystal lies 28 meV per atom above another structure of this formula, a measured one (COD 9002389) in space group Ima2.", "The gap in r²SCAN is typically 20 to 30% too narrow, by our tests."], "values": {"conductivity_W_per_m_K": 5.6, "conductivity_by_axis_W_per_m_K": {"a": 6.2, "b": 5.2, "c": 5.5}, "isotopically_pure_conductivity_W_per_m_K": 5.6, "conductivity_in_100_nm_grains_W_per_m_K": 4.0, "conductivity_by_axis_within_one_100_nm_grain_W_per_m_K": {"a": 4.3, "b": 3.6, "c": 4.0}, "frequency_below_which_heat_is_carried_in_100_nm_grains_cm-1": {"50%": 108, "90%": 522}, "percent_of_heat_by_the_lowest_three_branches_in_100_nm_grains": 59, "lattice_thermal_diffusivity_mm2_per_s": 2.1, "isochoric_heat_capacity_MJ_per_m3_K": 2.65, "heat_carriers": {"median_free_path_nm": 35, "median_speed_km_per_s": 4.4, "median_lifetime_ps": 6.0, "percent_of_heat_capacity_that_carries_half_the_heat": 0.41}, "frequency_below_which_heat_is_carried_cm-1": {"50%": 77, "90%": 453}, "percent_of_heat_by_frequency_cm-1": {"0 to 100": 61, "100 to 200": 16, "200 to 300": 6, "300 to 400": 5, "400 to 500": 4, "500 to 600": 4, "over 600": 4}, "percent_of_heat_by_branch": {"1": 20, "2": 30, "3": 22, "4": 1, "5": 1, "6": 1, "7 to 54": 24}, "modes_that_carry_the_most_heat": [{"branch": 3, "at": "q = (1/7, 0, 0)", "equivalent_wavevectors": 2, "frequency_cm-1": 54, "speed_km_per_s": 8.3, "lifetime_ps": 26, "percent_of_heat": 5.2}, {"branch": 2, "at": "q = (0, 1/5, 0)", "equivalent_wavevectors": 2, "frequency_cm-1": 47, "speed_km_per_s": 5.2, "lifetime_ps": 38, "percent_of_heat": 4.6}, {"branch": 1, "at": "q = (0, 0, 1/3)", "equivalent_wavevectors": 2, "frequency_cm-1": 41, "speed_km_per_s": 5.2, "lifetime_ps": 44, "percent_of_heat": 4.5}, {"branch": 2, "at": "q = (1/7, 0, 1/3)", "equivalent_wavevectors": 4, "frequency_cm-1": 50, "speed_km_per_s": 5.0, "lifetime_ps": 30, "percent_of_heat": 4.5}, {"branch": 1, "at": "q = (1/7, 0, 0)", "equivalent_wavevectors": 2, "frequency_cm-1": 28, "speed_km_per_s": 4.3, "lifetime_ps": 77, "percent_of_heat": 4.1}, {"branch": 3, "at": "q = (0, 1/5, 0)", "equivalent_wavevectors": 2, "frequency_cm-1": 65, "speed_km_per_s": 7.2, "lifetime_ps": 15, "percent_of_heat": 3.3}, {"branch": 2, "at": "q = (1/7, 1/5, 1/3)", "equivalent_wavevectors": 8, "frequency_cm-1": 64, "speed_km_per_s": 4.7, "lifetime_ps": 11, "percent_of_heat": 2.8}, {"branch": 1, "at": "q = (1/7, 1/5, 0)", "equivalent_wavevectors": 4, "frequency_cm-1": 48, "speed_km_per_s": 4.4, "lifetime_ps": 21, "percent_of_heat": 2.7}], "heat_capacity_weighted_anharmonic_linewidth_percent_of_frequency": 3.4, "cubic_forces_at_classical_thermal_displacements_percent_of_harmonic": 14, "four_phonon_percent_of_heat_carrying_phonons_scattering": 9, "tunnelling_percent_of_conductivity": 15}, "structure": {"cell": {"a": 7.439, "b": 7.616, "c": 14.447}, "sites": [["Ca", "16m", 0, 0.227, 0.1437], ["Al", "8d", 0.25, 0, 0.25], ["Al", "8g", 0.3232, 0, 0], ["O", "8f", 0.25, 0.25, 0.25], ["O", "8h", 0, 0.3356, 0], ["O", "8i", 0, 0, 0.2619], ["O", "16n", 0.2185, 0, 0.1082]], "relaxed_in": "r²SCAN", "starting_structure": "a calculated one from the Alexandria database"}, "ground_state": {"method": "r²SCAN", "program": "dft", "energy_above_hull_meV_per_atom": 28, "magnetic_order": "none"}, "notes_on_the_results": {"notes": ["The conductivity would be 10% higher without four-phonon scattering, and unchanged in the relaxation-time approximation.", "Our own correction for the longest sound waves, which phono3py's mesh samples poorly, gives 16% of the conductivity.", "Tunnelling isn't calculated again for the mean values without four-phonon scattering, with one isotope of each element and in grains, but is held at 0.84 W/(m K).", "By the fitted force constants, the lowest optical mode at Γ is 154 cm⁻¹, with 83% of its kinetic energy on O (56% on O4 and 16% on O1) and 14% on Al (14% on Al2); and the lowest mode of the waves that double the cell, at the zone-boundary point q = (0, 1, 0), is 77 cm⁻¹, with 41% of its kinetic energy on Al (31% on Al1), 40% on Ca and 19% on O.", "A separate calculation of its harmonic spectrum, by frozen waves, found no imaginary mode at its own wavevectors."]}, "run_times": {"this_property": ["Drawing of randomly displaced supercells: 2 s on 4 vCPUs (AMD EPYC).", "r²SCAN single point, 68 runs: from 10 s (90 atoms, 4 k-points) to 27 s (90 atoms, 6 k-points) on 16 vCPUs, summing to 17 min.", "r²SCAN single point, 14 runs: from 13 s (54 atoms, 4 k-points) to 26 s (54 atoms, 2×2×2 k-mesh) on 4 vCPUs (AMD EPYC), summing to 4.8 min.", "r²SCAN DFPT permittivity and Born charges with their ground state (18 atoms, 45 k-points, further k-points of its own for the field's response): 13 s on 16 vCPUs (AMD EPYC).", "phono3py and FourPhonon, phonon Boltzmann transport with three-phonon scattering and randomly sampled four-phonon processes, after a fit of force constants to given forces (18 atoms, 420 three-phonon q-points): 4.2 min on 16 vCPUs (AMD EPYC).", "Together these used 6.0 vCPU-hours."]}}